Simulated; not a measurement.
{"formula": "MgBeS2", "space_group": "I-42d", "property": "point defect", "of": {"defect": "Li on Mg's site"}, "method": {"name": "DD-RSH-CAM supercell at one k-point, with the atoms held where r²SCAN left them after a search in PBEsol, and corrected for its size", "program": "VASP 6.6.1, with our DFT code for the band gap and the permittivities, and pydefect 0.10.1 for the correction", "known_error": "Four deep acceptors' levels were 0.4 to 1.2 eV deeper than measured."}, "notes": ["Charges from +3 to −1 were calculated, in a supercell of 48 atoms whose images lie 9.9 Å apart. There, at one mean-value k-point, away from Γ, VASP relaxed 17 defect structures with PBEsol, and then, with r²SCAN, the best at each charge that the defect held. A relaxation stops, often at its first step in the second functional, once it is predicted to gain under 4 meV more in the first or 8 meV in the second, and that gain is counted. One that runs out of steps may have up to 50 meV left. The size correction (after Kumagai and Oba) uses a static permittivity of 7.1 to 7.4 by axis.", "VASP then ran DD-RSH-CAM on four of the defect's structures and on the perfect cell, with the atoms held. Those are the states that were stable in r²SCAN or might become so, and the hybrid hasn't tested any other charge. The valence-band top is the perfect cell's highest level, moved by r²SCAN's step from its k-point to the true top, and the gap of 5.0 eV is DD-RSH-CAM's by our DFT code. DD-RSH-CAM's share of exact exchange falls from 100% at short range to 23% at long range, which is the inverse of the crystal's electronic permittivity, and is half way between at 0.4 Å.", "This Li has no valence electron left to give once the defect's charge is −1, so at +1 the further holes are on the host's atoms. Only the nearest neighbours are listed, so longer bonds may be left out.", "The remaining notes are on the crystal's structure and ground state.", "The gap in r²SCAN is typically 20 to 30% too narrow, by our tests."], "caution": "Some of these results are doubtful; see the notes after them.", "structure": {"cell": {"a": 5.361, "c": 10.105}, "sites": [["Mg", "4a", 0, 0, 0], ["Be", "4b", 0, 0, 0.5], ["S", "8d", 0.2986, 0.25, 0.125]], "relaxed_in": "r²SCAN", "starting_structure": "a calculated one from the Alexandria database"}, "values": {"host_band_gap_eV": 5.0, "stable_charges": [1, -1], "transition_levels": [{"charges": "+1/-1", "above_valence_band_eV": 1.25, "below_conduction_band_eV": 3.75}]}, "ground_state": {"method": "r²SCAN", "program": "our DFT code", "energy_above_hull_meV_per_atom": 63, "magnetic_order": "none"}, "notes_on_the_results": {"notes": ["As the Fermi level rises through the gap, the defect's charge goes from +1 to −1. (+1/−1) lies 1.25 eV above the valence-band top and 3.75 eV below the conduction-band bottom. It takes more than one electron at once (negative U), and there the charge 0 lies 0.22 eV higher.", "Counting from the valence-band top, the study from r²SCAN's energies, in HSE06's gap of 4.2 eV, has (+1/0) unsettled at 0.34 eV; (0/−1) at 1.00 eV. That puts (0/−1) 3.18 eV below HSE06's conduction-band bottom. That study's energy at a charge of 0 isn't plain r²SCAN's, whose self-interaction tends to spread a carrier. The trapped hole's energy is taken from its orbital, as calculated in the same structure without that carrier.", "At a charge of −1, it has 4 S at 2.41 Å, where Mg had 4 S at 2.44 Å. At a charge of +1, it has 4 S at 2.34 to 2.56 Å, where Mg had 4 S at 2.44 Å, and one S atom has moved 1.3 Å off its site, and two S have formed a bond of 2.11 Å.", "With self-interaction taken out, the study in r²SCAN traps a hole 1.00 eV from the valence-band top, at a charge of 0. Methods can differ by half an eV or more on such a carrier, even on one structure."]}, "run_times": {"this_property": ["Our DFT code, r²SCAN DFPT permittivity and Born charges with their ground state (8 atoms, 75 k-points, further k-points of its own for the field's response): 11 s on 4 vCPUs (AMD EPYC).", "Our DFT code, RPA@r²SCAN dielectric matrix at one q-point with its ground state (8 atoms, 4 k-points, 1,303 empty bands, 150 eV screening cutoff): 19 s on 16 vCPUs (AMD EPYC).", "Our DFT code, DD-RSH-CAM single point (8 atoms, 32 k-points): 15 s on 16 vCPUs (AMD EPYC).", "Our DFT code, r²SCAN single point (8 atoms, 75 k-points): 3 s on 4 vCPUs (Intel Xeon 6975P-C).", "Our DFT code, HSE06 single point (8 atoms, 32 k-points): 5 s on 16 vCPUs (AMD EPYC).", "Our DFT code, r²SCAN single point with band energies (8 atoms, 147 k-points, bands at 4 k-points): 3 s on 4 vCPUs (Intel Xeon 6975P-C).", "Our DFT code, r²SCAN DFPT Γ-point phonons, permittivity and Born charges with their ground state (8 atoms, 75 k-points, further k-points of its own for the field's response): 24 s on 4 vCPUs (AMD EPYC).", "pydefect, finite-size charge corrections, 24 runs: 1 to 3 s each on 4 vCPUs (AMD EPYC), summing to 49 s.", "Its runs, timed or not, include those on the perfect crystal, and the semilocal search for the defect's structures."]}}